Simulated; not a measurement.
{"formula": "RaCo2CmO5", "space_group": "P4/mmm", "property": "relaxed structure and formation energy", "method": {"name": "r²SCAN+U (U = 2.3 eV on Co)", "program": "dft", "known_error": "On oxides and halides with a U in our tests, it missed measured formation enthalpies by 0.03 eV per atom and volumes by 1% on average."}, "notes": ["One compound that might be among its lowest competing phases, RaCo₄Cm₃O₁₂ (structure by analogy, space group Pm, with 20 atoms in its primitive cell), went uncalculated, so the energy above the hull may be too low.", "DFT took every step of the relaxation. No distortion of lower symmetry was looked for, except any that an order of spins or orbitals brings, so the crystal may be unstable against one.", "The values with spin–orbit coupling rest on a further run, with no atom moved and the spins started along c. All the others leave it out. With Pa to Cm we haven't tested the coupling's effect on the formation energy against measurement, and it can differ much between functionals and between programs.", "The hull is built from a list of measured and predicted phases of these elements, in the same method. Most of those were relaxed by a learned potential and then loosely by DFT, which in a few left the potential's cell as it was.", "The energies of the metals with a U, and of O₂, F₂ and Cl₂, each have a shift that is fitted to measured formation enthalpies.", "The density takes Cm's mass number as 247.", "The states at the Fermi level are averaged over about 0.1 eV.", "A label such as O1 counts that element's sites, in the structure's order.", "Nearly all the compounds of Cm and Ra from which the hull is built are copies of like elements' compounds, so a missing competing phase is likelier than usual.", "Radium and curium have no stable isotopes, so this crystal is radioactive.", "r²SCAN+U can choose the wrong magnetic order, or give one to a crystal that really has none."], "caution": "Some of these results are doubtful; see the notes after them.", "values": {"formation_energy_eV_per_atom": -2.244, "energy_above_hull_meV_per_atom": 28, "band_gap_eV": 0.0, "states_at_fermi_level_per_eV_per_atom": 0.31, "unenhanced_sommerfeld_coefficient_mJ_per_K2_per_mol_of_atoms": 0.73, "density_g_per_cm3": 9.28, "volume_Å3_per_atom": 13.34, "magnetic_order": "antiferromagnetic", "kind_of_order_is_decided_in_this_method": false, "net_moment_μB_per_formula_unit": 0.0, "formation_energy_with_spin_orbit_eV_per_atom": -2.241, "band_gap_with_spin_orbit_eV": 0.0, "states_at_fermi_level_with_spin_orbit_per_eV_per_atom": 0.37, "dimensions_of_bonding": 3, "is_polar": false, "nearest_neighbours_Å": {"Co–O": 1.99, "Cm–O": 2.45, "Ra–O": 2.79}, "neighbours": {"Ra": "12 O (4 at 2.79 and 8 at 3.10 Å) [RaO₁₂ cuboctahedron]", "Co": "5 O (1 at 1.99 and 4 at 2.02 Å) [CoO₅ square pyramid]", "Cm": "8 O at 2.45 Å [CmO₈ cube]", "O1": "2 Co at 1.99 Å (180° apart) and 4 Ra at 2.79 Å", "O2": "2 Co at 2.02 Å (157° apart), 2 Cm at 2.45 Å and 2 Ra at 3.10 Å"}, "shortest_distances_of_other_pairs_Å": {"Co–Cm": 3.35, "Ra–Co": 3.43, "Co–Co": 3.7, "Ra–Cm": 3.84, "Ra–Ra": 3.95, "Cm–Cm": 3.95}}, "structure": {"cell": {"a": 3.952, "c": 7.686}, "sites": [["Ra", "1a", 0, 0, 0], ["Co", "2h", 0.5, 0.5, 0.2593], ["Cm", "1b", 0, 0, 0.5], ["O", "1c", 0.5, 0.5, 0], ["O", "4i", 0, 0.5, 0.3108]], "relaxed_in": "r²SCAN+U (U = 2.3 eV on Co)", "before_relaxation": {"source": "a guess, made by putting other elements into another crystal's structure, with its cell estimated from like compounds, by learned potentials and a fit to DFT's volumes", "space_group": "P4/mmm", "cell": {"a": 3.913, "c": 7.718}, "sites": [["Ra", "1a", 0, 0, 0], ["Co", "2h", 0.5, 0.5, 0.2595], ["Cm", "1b", 0, 0, 0.5], ["O", "1c", 0.5, 0.5, 0], ["O", "4i", 0, 0.5, 0.3074]]}}, "notes_on_the_results": {"notes": ["Through its 12 O, Ra shares faces with 4 Ra, 8 Co and 2 Cm, and corners with 4 Ra and 8 Cm. Through its 5 O, Co shares faces with 4 Ra, edges with 4 Cm, and corners with 5 Co (Co–O–Co 157 to 180°). Through its 8 O, Cm shares faces with 2 Ra, edges with 8 Co and 4 Cm, and corners with 8 Ra.", "The formation energy is relative to bcc Ra, Co's fitted energy, antiferromagnetic distorted double hcp Cm and O₂'s fitted energy.", "No other structure of this formula was found to lie lower.", "The magnetic order is undecided, since the lowest states are too close to rank with confidence.", "The Co ions lie on a symmetry axis and, by a rough count from the net moment, may have their d level partly filled, and no run started from a Jahn–Teller distortion that alternates from ion to ion. So r²SCAN+U could have missed a gap that needs such a distortion, or an order of the orbitals or charges.", "Occupations of the d shells' natural orbitals, out of 1 for each spin, with U = 2.3 eV on Co: Co, majority 1.00, 0.99 × 2, 0.98, 0.88 and minority 0.99, 0.97, 0.18, 0.15, 0.09.", "The electrons with a U may settle in several states, and this is the lowest that a search found in this cell. The orbitals with a U have less symmetry than the starting structure, and the atoms were free to follow.", "The crystal comes out as a metal with its U, which suits insulators: a U favours moments, and an order of charges or orbitals that would open a gap can be missed.", "The lowest mixture of other formulas isn't listed, since one of its compounds is held out so that predictions can be checked on it. It counts in the hull as any other does."]}, "run_times": {"relaxation_and_ground_state": ["r²SCAN+U single point, 15 runs (spin-polarised): from 33 s (9 atoms, 72 k-points) to 3.4 min (9 atoms, 810 k-points) on 4 vCPUs (Intel Xeon), summing to 21 min.", "r²SCAN+U single point, 7 runs (18 atoms, spin-polarised): from 31 s (108 k-points, light settings) to 68 s (144 k-points, light settings) on 16 vCPUs (Intel Xeon), summing to 6.0 min.", "r²SCAN+U search for the lowest filling of the orbitals, 3 runs (spin-polarised, light settings): from 31 s (18 atoms, 16 k-points) to 4.4 min (9 atoms, 18 k-points) on 4 vCPUs (Intel Xeon), summing to 9.2 min.", "r²SCAN+U relaxation, 7 runs (spin-polarised): from 99 s (9 atoms, 384 k-points, 7 steps) to 4.2 min (9 atoms, 784 k-points, 6 steps) on 16 vCPUs (Intel Xeon), summing to 23 min.", "r²SCAN+U single point with band energies (18 atoms, 392 k-points, bands at 111 k-points, spin-polarised): 1.9 min on 16 vCPUs (Intel Xeon).", "r²SCAN+U single point with density of states (18 atoms, 98 k-points, 784-point k-mesh for the density of states, spin-polarised): 72 s on 16 vCPUs (Intel Xeon).", "r²SCAN+U+SOC single point with density of states (18 atoms, 98 k-points, 784-point k-mesh for the density of states): 6.7 min on 16 vCPUs (Intel Xeon).", "Together these used 12 vCPU-hours."]}}